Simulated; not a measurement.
{"formula": "Ba4Ag2N", "space_group": "I4/mmm", "property": "electric field gradients and quadrupole couplings", "method": {"name": "r²SCAN", "program": "dft", "known_error": "In our tests on 74 crystals, 83 quadrupole couplings of various elements lay typically 10% from the measured ones, and within 25% four times in five, though small ones can be far off."}, "notes": ["The gradients are for atoms at rest. Vzz is the tensor's principal value of largest size. A coupling is the size of eQVzz/h, for the isotope's tabulated quadrupole moment Q (Stone, IAEA, INDC(NDS)-0833, 2021). A site's number counts its element's sites in the structure's order."], "caution": "Some of these results are doubtful; see the notes after them.", "structure": {"cell": {"a": 5.535, "c": 16.724}, "sites": [["Ba", "4c", 0, 0.5, 0], ["Ba", "4e", 0, 0, 0.1634], ["Ag", "4e", 0, 0, 0.3666], ["N", "2a", 0, 0, 0]], "relaxed_in": "r²SCAN", "starting_structure": "a calculated one from the Alexandria database"}, "values": {"sites": {"Ba1": {"Vzz_1e21_V_per_m2": -31.3, "asymmetry": 0.17, "isotope": "137Ba", "quadrupole_coupling_size_MHz": 179, "highest_NQR_line_MHz": 89.8}, "Ba2": {"Vzz_1e21_V_per_m2": -13.9, "asymmetry": 0.0, "isotope": "137Ba", "quadrupole_coupling_size_MHz": 79.4, "highest_NQR_line_MHz": 39.7}, "Ag": {"Vzz_1e21_V_per_m2": 3.34, "asymmetry": 0.0}, "N": {"Vzz_1e21_V_per_m2": 0.88, "asymmetry": 0.0, "Vzz_axis": "along c (towards a neighbouring Ba)", "isotope": "14N", "quadrupole_coupling_size_MHz": 0.437, "highest_NQR_line_MHz": 0.328}}}, "ground_state": {"method": "r²SCAN", "program": "dft", "energy_above_hull_meV_per_atom": 87, "magnetic_order": "none"}, "notes_on_the_results": {"notes": ["By Löwdin's projections, N's p orbital along the axis of Vzz holds 1.36 electrons, and the two across it 1.41 each on average. These counts move charge from anions to cations, so they compare only between sites with like neighbours, and to about 0.03 electron. In our tests an imbalance of under 0.2 electron followed the gradient poorly.", "At Ba1, Ba2 and Ag, a coarser mesh of k-points may change the gradient by up to a quarter, or by 0.04 × 10²¹ V/m² where it is small."]}, "run_times": {"this_property": ["r²SCAN single point with electric field gradients (7 atoms, 1,728 k-points): 16 s on 16 vCPUs (Intel Xeon).", "r²SCAN single point with electric field gradients (7 atoms, 800 k-points): 39 s on 4 vCPUs (Intel Xeon).", "r²SCAN single point (7 atoms, 392 k-points): 34 s on 4 vCPUs (Intel Xeon).", "Together these used 9.1 vCPU-minutes."]}}